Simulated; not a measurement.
{"formula": "La3Pd5", "space_group": "P-62m", "property": "optical response and colour of a metal", "method": {"name": "r²SCAN", "program": "dft", "known_error": "In our tests on 21 metals, its reflectance near 633 nm missed the measured one by 4 percentage points in the median, but by 19 to 28 in copper, TiN and AuAl₂, and in an earlier test by 38 in VN."}, "notes": ["The spectrum is that of independent particles, without local fields or spin–orbit coupling. The free electrons' damping isn't calculated, but taken as 0.1 eV. The transitions between bands are smeared by 0.1 eV, and their lifetimes, which would smooth peaks and dips, are left out.", "A reflectance is a flat surface's at normal incidence, and the colour is that of its mirror reflection in daylight. They and ε are means over polarisations. The film is free-standing and has that mean ε, and the sunlight is AM1.5G. The sphere is far smaller than the wavelength, and a value for a range is a mean over photon energy.", "r²SCAN misplaces the f levels of La, so the transitions from or to them are unreliable.", "The lowest plasmon is taken as the first energy at which ε₁ rises through zero with an ε₂ under 2, or under 5 if that zero is sharp. The strongest peak of energy loss can lie far higher. Over 8 eV ε₁ often grazes zero, so the plasmon can be many eV wide, and another zero could have counted. Its energy hasn't been tested against measurement."], "caution": "The crystal's structure or ground state is in some doubt; see the notes after the results.", "values": {"unscreened_plasma_energy_of_free_electrons_eV": 2.56, "least_unscreened_plasma_energy_over_polarisations_eV": 2.5, "polarisation_of_plasmon_and_onset": "none, as they are those of the mean ε", "lowest_plasmon_eV": 10.4, "interband_onset_eV": null, "reflectance_percent": {"450 nm": 45, "550 nm": 46, "633 nm": 45, "650 nm": 45}, "permittivity_at_633_nm": {"ε1": 5.5, "ε2": 15}, "interband_ε2": {"0.5 eV": 83, "0.75 eV": 53, "1 eV": 23, "1.25 eV": 16, "1.5 eV": 13, "2 eV": 15, "3 eV": 13, "5 eV": 8.8}, "colour_CIELAB": {"L*": 73, "a*": -1, "b*": 0, "C*": 1}, "sunlight_absorbed_by_an_opaque_piece_percent": 49, "daylight_through_a_10_nm_film_percent": 29, "width_of_hyperbolic_range_eV": 0.0, "absorption_of_a_small_sphere_in_water_um2_per_um3": {"400 to 700 nm": 15, "700 to 1350 nm": 7.8}, "mean_interband_ε2_from_800_to_2500_nm": 34}, "structure": {"cell": {"a": 7.171, "c": 4.041}, "sites": [["La", "3f", 0.3509, 0, 0], ["Pd", "2d", "1/3", "2/3", 0.5], ["Pd", "3g", 0.7708, 0, 0.5]], "relaxed_in": "r²SCAN", "starting_structure": "a calculated one, made by putting other elements into a structure from the Materials Project or the Crystallography Open Database and relaxing it with the learned potential PET-OMat"}, "ground_state": {"method": "r²SCAN", "program": "dft", "energy_above_hull_meV_per_atom": 6, "magnetic_order": "none"}, "notes_on_the_results": {"notes": ["The free electrons' plasma energy is 2.56 eV (2.5 across c and 2.7 along c). The mean ε₁ first rises through zero at 0.28 eV, but with an ε₂ of 101 that is too damped to count as a plasmon. The lowest zero that is sharp, or has little loss, is the plasmon at 10.40 eV.", "The mean ε₂ of the transitions between bands is already over 1 at 0.3 eV, the lowest energy that is looked at, so no onset is given. A clear window, in which it stays under 1 just above the plasmon, is looked for only where the plasmon lies under 5 eV.", "At 633 nm, depending on the polarisation, it reflects 47% across c and 41% along c, a contrast of 6 points.", "Between 0.5 and 5 eV, a small sphere of it in water absorbs with its most prominent peak at 1.49 eV, where its cross-section for each volume is 11 μm² per μm³ and ε is 0.24 + 14i for the polarisation that absorbs most. By 5 eV that cross-section has risen further, to 60. The sphere's plasmon needs ε₁ near −3.5 and a small ε₂.", "From 0.3 eV, the lowest energy that is looked at, to 0.56 eV, ε₁ is negative for one polarisation and positive for another, and that is the widest of several such stretches. But to count as hyperbolic it has to be larger in size than ε₂ in both, and no such range is 0.05 eV wide. Within that stretch it comes nearest at 0.44 eV, where ε is 26 + 97i across c and −22 + 87i along c.", "The remaining notes are on the crystal's structure and ground state.", "The crystal lies 6 meV per atom above another structure of this formula, one built by analogy with a form of La₃Ge₅, in space group Fdd2."]}, "run_times": {"this_property": ["r²SCAN single point with independent-particle optics (8 atoms, 396 k-points, 175 bands, k·p interpolation between the k-points): 2.3 min on 4 vCPUs (AMD EPYC)."]}}